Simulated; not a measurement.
{"film": "ZrAl3", "face": "D0₂₃-ZrAl₃(110)", "precursor": "ZrCpCl3", "co_reactants": ["Al(CH3CH(CH2)CH3)3"], "abbreviations": {"CH3CH(CH2)CH3": "isobutyl, C4H9", "CpH": "cyclopentadiene, C5H6", "Cp": "cyclopentadienyl, C5H5"}, "about": "A calculated cycle of thermal atomic layer deposition (ALD), in growth on one face of the film itself, so it says nothing of nucleation on another material. Its values are calculated, and use a measurement only where they say so. The precursor and the process may never have been tried, and volatility wasn't calculated. * marks an adsorbed species, (g) a gas and (s) a solid. Formulas show which atoms are joined, and no multiple bonds.", "caveat": "In rev-vdW-DF2's tests of this slab with Cl, CO and an adatom, a finer k-mesh than the energies' moved an energy of adsorption by up to 0.03 eV (1.9%), a wider cell (where the site was the same) by 0.01 eV (0.7%), and more held layers by 0.05 eV (3.6%), where the percentages are of those energies' mean size. The film is taken to be this form of the crystal, though it may grow in another, or be amorphous.", "series": ["Thermal ALD on D0₂₃-ZrAl₃(110) with Al(CH3CH(CH2)CH3)3, in which the metal's precursor changes", "Thermal ALD on D0₂₃-ZrAl₃(110) from ZrCpCl3, in which the co-reactant changes", "Thermal ALD from ZrCpCl3 and Al(CH3CH(CH2)CH3)3, in which the film or its face changes"], "conditions": "ZrCpCl3 at 10 Pa for 2 s, then Al(CH3CH(CH2)CH3)3 at 100 Pa for 10 s, each followed by 5 s in vacuum.", "method": {"slab": "The slab was cut from the crystal at rev-vdW-DF2's lattice (a = 4.007, c = 17.296 Å), and is 8.6 Å thick, with its lowest 57% of atoms held and Al outermost. In rev-vdW-DF2 it had the lowest surface energy of 26 endings of 5 low-index faces that aren't polar, each in its smallest cell, at chemical potentials midway between those of the film's equilibria with its two neighbouring solids.", "dft": "Plane-wave PAW DFT in our DFT code. Each adsorbed fragment and each step was calculated alone on a slab about 11 to 14 Å wide. Learned potentials proposed poses and paths, and rev-vdW-DF2 gave the structures and the adsorbates' harmonic vibrations. r²SCAN+rVV10, optB88-vdW and RPBE are single points on those. optB88-vdW is close kin to rev-vdW-DF2, so their agreement shows little. RPBE has no dispersion, and can leave a molecule unbound on those structures, which acts as a false barrier to its landing, so its kinetics means little for bulky precursors.", "network": "The steps were listed by rule: the loss of each ligand, the scissions of small fragments, chosen transfers of H and of ligands, and the ways to volatile products. A step outside that list may be faster. A metal complex or silane that any of our cycles doses is taken only in the pose in which it lands, even where a step makes it on the face. Some have a form that is lower by 0.2 to about 2 eV, so such a step can be far too slow. A larger ligand breaks down only by the one or two routes that a rough search with the learned potential PET-MAD found easiest, and takes H in one order. That choice matters: for one Ru precursor, adding other cycles' carbon fragments cut the growth 7 to 600 times, and the precursor's own deposition thousands of times. The co-reactant by itself runs on all this cycle's steps, which depend on the precursor's ligands, so its own deposit, and whether growth counts as self-limited, can differ greatly between cycles on one face.", "rates": "Harmonic transition-state theory, on the adsorbates' own modes less a saddle's lowest, with those under 50 cm⁻¹ raised to that, and ideal gases with their full entropy. There's no tunnelling, and equivalent paths count once. Diffusion and a molecule's landing in its adsorbed state are assumed to have no barrier. An atom joins or leaves a solid, with no barrier, as a bare adatom. On a flat face a lone one usually lies well above the solid, so the last ligand may leave more easily at a real step or island. A metal atom can also do so with one of the face's O, as at a kink, and in a further run with one halogen. Either can give etching, which may or may not be real. Where DFT's layers of a compound film's own elements, or of Al or Zn, gather into islands, atoms also pass straight between those and the solids, which can speed etching as well as growth, though a step's values are a lone adatom's. Other atoms first have to leave theirs.", "simulation": "Our own mean-field rate equations, with 15 sites a nm² and nothing fitted to measurements, ran from the clean face for up to 100 cycles. Residues can go on building up for thousands, so even a growth that isn't marked as still changing may later fall, or stop. By-products never return, one with a metal, Si or B but no C or H leaves no faster than its vapour pressure in that functional allows (where it isn't also a reactant, and the calculated solids and 100 Pa of O2 can make it up; RPBE's is often many powers of ten above the others', and can give false etching), and the face keeps its structure. In a cycle, residues stay on top and block the face, and a solid that their chemical potentials favour is only noted. The precursor was also run by itself, on the steps that all its cycles on this face share, and once more with its metal's carbides, nitrides, oxides and phosphides free to grow and one atomic layer of the film within reach. Any carbon of its own can also become graphite, with no barrier, in a third such run, and in no other. In those three its own O, and its N except on a nitride, are crowded as its other fragments are. No other solid has a surface of its own, so the model can miss the growth of an oxide that ends a real window. The cycles ended sooner only where they repeated exactly, or were very slow to integrate. Any others are marked as still changing if their deposit varied by over 5% plus 0.005 atoms a nm² in the last 30, unless they swing. A swing's mean can depend on the time steps. The metal and each calculated compound of the film's two elements can grow, with no barrier to nucleation or to mixing, though a bare metal atom reaches a compound only through its pure solid, and one atomic layer of the earlier film can react in each cycle, or in the whole of a reactant's run by itself. Many windows rest on that depth. Bare foreign adatoms that are under 1e-20 a site name no solid, unless the face also holds islands of them, or bare carbon chains.", "crowding": "A fragment's binding weakens as in DFT's layers of it, or of one with the same two or more atoms other than H, and steeply beyond the densest, which a small cell can make too sharp for a large ligand. Any other, and NH3, is raised by the layer's spreading pressure times its van der Waals footprint, and if it's volatile by at most its binding. Any attraction in DFT's layers is left out, unless single atoms gather into islands. A gas with a calculated vapour pressure counts as volatile above 1e-4 Pa, a sharp switch that can itself start or stop the growth. Only this cycle's own layers lend their curves, so another cycle on this face may crowd the same fragment differently. A molecule that may lie on top of the layer takes almost no room, so one that evaporates slowly can pile up past a layer. A metal complex's saddle is raised as its reactants are, and any other by the mean of its two sides. There are no hydrogen bonds between unlike species, so NH3 and H2O are hindered too much. In 5678 of our rev-vdW-DF2 calculations of a fragment or a saddle in a layer of another, made after this rule was chosen, the mean rise was 0.52 eV, and 0.80 eV by this rule, whose mean error was 0.50 eV (77% of the rises' mean size). 40% of those layers were of O, CO, Cl or F, and 75% on pure metals. A full layer can jam, since a step's products need their whole size in it, which can give a false lack of growth. Growth can be very sensitive to those sizes: making one residue 7% smaller cut one cycle's a hundredfold, and giving fragments that differ only in H their own sizes, in place of one, moved some onsets by over 200 K, in several functionals alike. The model also assumes that H crowds only H, that bare metal atoms crowd only each other, that a co-reactant's own O, N, halogen, Si, B, Al or Zn species crowd only each other (but for O beside a halide or oxide precursor), and that all the rest crowd each other. In DFT's layers those groups do crowd each other. The assumption stands in for a real layer's defects and for reactions on top of it, so the groups' amounts can add up to more than a real face holds. One further run has a single group. Where a layer was calculated in two cells, and its lone fragment binds more strongly in the wider one than in the narrower, that gain is left out, as is any smaller repulsion."}, "checks_against_measurements": ["This model missed our pass mark against published processes (70% of each outcome right, and temperatures within 50 K, better than guessing their median and 75% in order). So did an earlier version, whose cases guided its changes. It ran at its own doses, on flat faces, and is fitted to no case, but wasn't built blind to any. Growth counted, self-limited or not, at any temperature that the paper tried, unless one foreign solid stayed favoured. The figures are rev-vdW-DF2's. Its new cases are too few for a pass. Of 6 processes that grew the metal, it grew it in 3, but all of those are just old cases with one more dose. In 6 that grew an oxide or a nitride, it grew no metal, but nothing else either. For 7 precursors, its temperatures of decomposition were a mean 219 K from the published ones (42% of the absolute temperature; +162 K with its sign), or 120 K (23%; +40 K) if their carbon can become graphite, against 85 K for guessing their median. Many of the published ones are only upper bounds, and one is disputed. On the old cases, which are no test of the changes, it grew the metal in 19 of the 24 that did (RPBE in 4, and rev-vdW-DF2 in 2 if every adsorbate crowds every other), and wrongly in 3 of the 11 that didn't. It was off by 78 K (16%; +58 K) in 18 lowest reported temperatures of growth, against 47 K for guessing, and by 267 K (50%; +255 K) in 8 of decomposition, or 126 K (24%; +37 K) with graphite, against 86 K. Temperatures outside 50 to 650 °C count as those ends, and without graphite 9 of the 15 precursors didn't decompose below 650 °C. Most of the processes that grew the metal burn the ligands of Ru, Rh or Ir, and none confirms the model's growth from a chloride, or of a silicide or an aluminide.", "The model also missed our pass mark on published processes for Co, Cu, Ni, Pt, W and four nitrides, with no silicide or aluminide among them. They were listed beforehand, but the model was then changed after runs on closely related cycles, and a few weren't calculated. In rev-vdW-DF2 it grew the metal in 13 of 15 that did (7 if every adsorbate crowds every other, and 4 in RPBE), though two of those were only a Cu precursor's own decomposition. The count stayed at 13 until more of nitrogen's steps were added, which made it 14, but that came after these results had been seen, so the gain is no test. It grew the metal in just 2 of 12 more that had been set aside as poorer tests. It grew a conducting nitride in 2 of 10 that did, and only from 450 °C. Of 28 that gave an oxide, another nitride or nothing, it wrongly grew the conductor in 11 (4 with that crowding), and nothing in 14. With O₂ or O₃ as the only co-reactant, all 12 processes of Co, Cu, Ni and W really gave oxides, but it gave the metal in 7. It was off by a mean 122 K (23% of the absolute temperature; +89 K with its sign) in 11 lowest reported temperatures of growth, most of all on the nitrides, against 79 K for guessing their median. In 11 temperatures of decomposition, many only bounds and none on Cu or Ni, it was off by 264 K (51%; +264 K), or 135 K (26%; +84 K) with graphite, against 66 K. Those figures count as 650 °C the 2 that didn't grow below that, and the 7 that didn't decompose (1 with graphite).", "Against the tabulated enthalpies of 26 whole reactions of 12 precursors (halides, carbonyls and RuO₄), for each molecule of precursor, the mean absolute error was 1.57 eV (47% of the mean size) in rev-vdW-DF2, 1.59 (47%) in r²SCAN+rVV10, 1.94 (57%) in optB88-vdW and 1.76 (52%) in RPBE. Every one was too far uphill in every method, so the methods' spread doesn't show this error. VASP repeated three of them in all but RPBE, and was a further 0.05 to 0.36 eV uphill (2% to 13% of the error). In rev-vdW-DF2, 93 differences between them of over 0.3 eV (5.1 on average) were 15% off, and 95% had the right sign. So rev-vdW-DF2 missed our pass mark (0.5 eV and 15%). For 3 that burn two precursors' ligands, the mean absolute error was 5.53 eV (8.9% of the mean size) in rev-vdW-DF2, 4.46 (7.1%) in r²SCAN+rVV10, 5.67 (9.1%) in optB88-vdW and 4.88 (7.8%) in RPBE. So rev-vdW-DF2 missed our pass mark (the same).", "Against 15 barriers of small molecules on Ru, Rh, Ir and NiAl, derived from measurements (three are those of functionals that match molecular beams, one of them RPBE), the mean absolute error was 0.41 eV (46% of the mean size) in rev-vdW-DF2, 0.50 (55%) in r²SCAN+rVV10, 0.35 (39%) in optB88-vdW and 0.16 (18%) in RPBE. On average rev-vdW-DF2 put the 7 from the gas 0.56 eV (77%) too low, the 5 splittings on the surface 0.29 eV (31%) too low and the 3 recombinations 0.28 eV (22%) too high. In rev-vdW-DF2, 29 differences between them of over 0.2 eV (0.87 on average) were 58% off, and 86% had the right sign. So rev-vdW-DF2 missed our pass mark (0.2 eV and 25%, with differences under 50% off and 85% right in sign). RPBE met it. Trends between faces are barely tested. No measured case had a halogen, a precursor or a large ligand, or was on Mo or a silicide.", "Against 9 binding energies of H, O and small molecules on Ru, Rh and Ir, derived from measurements, the mean absolute error was 0.33 eV (29% of the mean size) in rev-vdW-DF2, 0.49 (43%) in r²SCAN+rVV10, 0.33 (29%) in optB88-vdW and 0.29 (25%) in RPBE. In rev-vdW-DF2, all of them were too strong. RPBE's error is mostly that of NH₃ and two alkanes, which it binds too weakly or not at all. In rev-vdW-DF2, 7 differences between them of over 0.2 eV (0.61 on average) were 25% off, and 100% had the right sign. So rev-vdW-DF2 missed our pass mark (0.2 eV and 25%, with differences under 50% off and 85% right in sign). Trends between faces are barely tested. No measured case had a halogen, a precursor or a large ligand, or was on Mo or a compound."], "this_network": {"fragments": 80, "steps": {"with a saddle": 99, "with no saddle on their lowest proposed path": 7, "with an estimated top": 7, "dropped, since a fragment of theirs falls apart by itself": 1}, "layers": 13}, "how_steps_are_given": "Each functional's list is the reaction energy and the barrier (electronic, in eV), and log10 of the rate constant per second at 200, 300 and 400 °C. All are for the bare face, and count from reactants that lie apart, so crowding changes them. A rate is the constant times each reactant's coverage, and a landing's is for one site at its dose's pressure. The bonds and the prefactor are rev-vdW-DF2's, and the prefactor goes with the electronic barrier at 300 °C. The lists of fastest steps rank only scissions, chosen transfers and desorption, and not additions or most other reverse steps, which may be faster.", "cycle": {"simulation": "rev-vdW-DF2's at 400 °C", "outcome": "the cycles deposit an excess of the co-reactant's metal, with solid C favoured; the co-reactant by itself, from the clean face, goes on depositing its own metal", "route": "A closed route for one unit of film, which doesn't run at any useful rate. It's pieced together from the commonest steps in any of that simulation's cycles, with a preference for taking up a co-reactant and for ordinary by-products.", "net": {"reaction": "4 Al(CH3CH(CH2)CH3)3(g) + ZrCpCl3(g) → ZrAl3(s) + AlCl3(g) + 8/3 CH3CH(CH3)CH3(g) + 28/3 CH3C(CH2)CH3(g) + 5/3 CH3CCH(g) + 5/2 H2(g)", "electronic energy, and free energy at 200, 300 and 400 °C with each gas at 1 bar, in eV": {"rev-vdW-DF2": [7.25, -2.65, -4.47, -6.29], "r²SCAN+rVV10": [8.04, -1.85, -3.68, -5.5], "optB88-vdW": [7.81, -2.09, -3.92, -5.74], "RPBE": [4.27, -5.62, -7.45, -9.27]}, "agreement": "The functionals agree on the sign at 300 °C, where they differ by up to 3.77 eV, or 77% of its mean size."}, "doses": [{"dose": "ZrCpCl3", "sum": "ZrCpCl3(g) + 4 Al* → ZrAl3(s) + AlCl3(g) + 5/3 CCC* + 5/2 H2(g)", "steps": [{"step": "ZrCpCl3(g) → ZrCpCl3*", "rev-vdW-DF2": [-1.64, 0.0, 3.7, 3.7, 3.6], "r²SCAN+rVV10": [-1.73, 0.0, 3.7, 3.7, 3.6], "optB88-vdW": [-1.66, 0.0, 3.7, 3.7, 3.6], "RPBE": [-0.15, 0.0, -0.9, -0.9, -0.9]}, {"step": "ZrCpCl3* → ZrCpCl2* + Cl*", "rev-vdW-DF2": [-0.51, 0.1, 11.6, 11.8, 11.9], "r²SCAN+rVV10": [-0.52, 0.12, 11.4, 11.6, 11.7], "optB88-vdW": [-0.47, 0.11, 11.5, 11.7, 11.9], "RPBE": [-0.65, 0.07, 11.9, 12.1, 12.2], "bonds_at_the_saddle": "Zr–Cl 3.22 Å", "log10_prefactor": 12.7}, {"step": "ZrCpCl2* → ZrCpCl* + Cl*", "rev-vdW-DF2": [-0.2, 0.39, 8.8, 9.5, 10.0], "r²SCAN+rVV10": [-0.21, 0.45, 8.1, 8.9, 9.5], "optB88-vdW": [-0.17, 0.39, 8.7, 9.4, 9.9], "RPBE": [-0.31, 0.36, 9.1, 9.8, 10.2], "bonds_at_the_saddle": "Zr–Cl 3.45 Å", "log10_prefactor": 12.9}, {"step": "ZrCpCl* → Zr(Cp)* + Cl*", "rev-vdW-DF2": [-0.09, 0.53, 7.4, 8.4, 9.1], "r²SCAN+rVV10": [-0.06, 0.61, 6.6, 7.7, 8.5], "optB88-vdW": [-0.09, 0.52, 7.5, 8.5, 9.2], "RPBE": [-0.23, 0.46, 8.2, 9.0, 9.6], "bonds_at_the_saddle": "Zr–Cl 3.46 Å", "log10_prefactor": 13.0}, {"step": "Zr(Cp)* → Zr(cyclo[CCHCHCHCH])* + H*", "rev-vdW-DF2": [0.56, 1.76, -4.6, -1.7, 0.4], "r²SCAN+rVV10": [0.59, 1.84, -5.6, -2.5, -0.3], "optB88-vdW": [0.58, 1.83, -5.4, -2.3, -0.1], "RPBE": [0.76, 1.98, -7.0, -3.6, -1.2], "bonds_at_the_saddle": "C–H 1.61 Å", "log10_prefactor": 13.8}, {"step": "Zr(cyclo[CCHCHCHCH])* → Zr* + cyclo[CCHCHCHCH]*", "rev-vdW-DF2": [1.69, 2.29, -10.9, -6.7, -3.7], "r²SCAN+rVV10": [1.77, 2.48, -12.9, -8.3, -5.1], "optB88-vdW": [1.63, 2.25, -10.5, -6.3, -3.4], "RPBE": [1.57, 2.3, -10.9, -6.7, -3.8], "bonds_at_the_saddle": "Zr–C 3.70 Å", "log10_prefactor": 13.5}, {"step": "cyclo[CCHCHCHCH]* → cyclo[CCCHCHCH]* + H*", "rev-vdW-DF2": [-0.02, 0.97, 3.9, 5.4, 6.5], "r²SCAN+rVV10": [-0.03, 0.94, 4.2, 5.6, 6.7], "optB88-vdW": [0.04, 1.06, 2.9, 4.6, 5.8], "RPBE": [0.32, 1.26, 0.8, 2.8, 4.3], "bonds_at_the_saddle": "C–H 1.59 Å", "log10_prefactor": 14.0}, {"step": "cyclo[CCCHCHCH]* → CCHCHCHC*", "rev-vdW-DF2": [0.64, 0.98, 3.2, 5.0, 6.3], "r²SCAN+rVV10": [0.59, 1.03, 2.6, 4.5, 5.9], "optB88-vdW": [0.51, 0.91, 3.9, 5.6, 6.8], "RPBE": [0.65, 0.95, 3.5, 5.3, 6.5], "bonds_at_the_saddle": "C–C 2.25 Å", "log10_prefactor": 13.6}, {"step": "CCHCHCHC* → CCHCHCC* + H*", "rev-vdW-DF2": [0.2, 1.01, 3.7, 5.4, 6.5], "r²SCAN+rVV10": [0.18, 1.13, 2.4, 4.3, 5.6], "optB88-vdW": [0.2, 1.05, 3.3, 5.0, 6.2], "RPBE": [0.32, 1.18, 1.9, 3.8, 5.2], "bonds_at_the_saddle": "C–H 1.52 Å", "log10_prefactor": 14.2}, {"step": "CCHCHCC* → CHCHC* + C2*", "rev-vdW-DF2": [0.45, 1.45, -2.4, 0.2, 2.0], "r²SCAN+rVV10": [0.57, 1.63, -4.2, -1.3, 0.7], "optB88-vdW": [0.47, 1.5, -3.0, -0.3, 1.6], "RPBE": [0.48, 1.58, -3.7, -0.9, 1.1], "bonds_at_the_saddle": "C–C 2.10 Å", "log10_prefactor": 13.0}, {"step": "CHCHC* → CHC* + CH*", "rev-vdW-DF2": [0.54, 1.36, -0.5, 1.9, 3.6], "r²SCAN+rVV10": [0.48, 1.34, -0.3, 2.0, 3.7], "optB88-vdW": [0.48, 1.32, -0.2, 2.2, 3.9], "RPBE": [0.64, 1.45, -1.5, 1.1, 2.9], "bonds_at_the_saddle": "C–C 2.09 Å", "log10_prefactor": 13.8}, {"step": "CHC* → C2* + H*", "rev-vdW-DF2": [0.36, 0.9, 5.0, 6.5, 7.5], "r²SCAN+rVV10": [0.37, 0.98, 4.1, 5.8, 6.9], "optB88-vdW": [0.32, 0.86, 5.4, 6.8, 7.8], "RPBE": [0.36, 0.92, 4.8, 6.3, 7.4], "bonds_at_the_saddle": "C–H 1.86 Å", "log10_prefactor": 14.4}, {"step": "C2* → 2 C*", "times": "1/3", "rev-vdW-DF2": [0.29, 1.58, -3.4, -0.6, 1.4], "r²SCAN+rVV10": [0.22, 1.71, -4.9, -1.8, 0.4], "optB88-vdW": [0.17, 1.54, -3.0, -0.2, 1.7], "RPBE": [0.49, 1.7, -4.8, -1.7, 0.5], "bonds_at_the_saddle": "C–C 2.37 Å", "log10_prefactor": 13.3}, {"step": "C2* + CH* → CHCC*", "rev-vdW-DF2": [-0.52, 0.98, 1.7, 3.6, 4.9], "r²SCAN+rVV10": [-0.45, 1.15, -0.1, 2.1, 3.6], "optB88-vdW": [-0.46, 1.05, 1.0, 3.0, 4.4], "RPBE": [-0.62, 1.08, 0.7, 2.8, 4.2], "bonds_at_the_saddle": "C–C 1.95 Å", "log10_prefactor": 12.2}, {"step": "CHCC* → CCC* + H*", "rev-vdW-DF2": [-0.24, 1.09, 2.8, 4.6, 5.9], "r²SCAN+rVV10": [-0.3, 1.13, 2.3, 4.2, 5.6], "optB88-vdW": [-0.27, 1.08, 2.8, 4.6, 5.9], "RPBE": [-0.13, 1.21, 1.5, 3.5, 5.0], "bonds_at_the_saddle": "C–H 1.70 Å", "log10_prefactor": 14.2}, {"step": "C2* + C* → CCC*", "times": "2/3", "rev-vdW-DF2": [-1.42, 0.76, 4.6, 6.0, 7.0], "r²SCAN+rVV10": [-1.54, 0.88, 3.4, 5.0, 6.1], "optB88-vdW": [-1.35, 0.77, 4.5, 5.9, 6.9], "RPBE": [-1.5, 0.77, 4.5, 5.9, 6.9], "bonds_at_the_saddle": "C–C 2.01 Å", "log10_prefactor": 12.7}, {"step": "Al* + Cl* → AlCl*", "rev-vdW-DF2": [0.34, 0.62, 6.2, 7.3, 8.1], "r²SCAN+rVV10": [0.29, 0.7, 5.2, 6.5, 7.5], "optB88-vdW": [0.33, 0.59, 6.4, 7.5, 8.3], "RPBE": [0.24, 0.61, 6.2, 7.4, 8.2], "bonds_at_the_saddle": "Al–Cl 2.81 Å", "log10_prefactor": 12.7}, {"step": "AlCl* + Cl* → AlCl2*", "rev-vdW-DF2": [-0.1, 0.17, 10.8, 11.2, 11.4], "r²SCAN+rVV10": [-0.02, 0.27, 9.8, 10.3, 10.6], "optB88-vdW": [-0.12, 0.15, 11.0, 11.3, 11.5], "RPBE": [-0.02, 0.21, 10.3, 10.8, 11.0], "bonds_at_the_saddle": "Al–Cl 3.08 Å", "log10_prefactor": 12.6}, {"step": "AlCl2* + Cl* → AlCl3*", "rev-vdW-DF2": [0.02, 0.16, 10.7, 11.0, 11.2], "r²SCAN+rVV10": [-0.03, 0.16, 10.6, 10.9, 11.1], "optB88-vdW": [-0.02, 0.15, 10.8, 11.1, 11.3], "RPBE": [0.08, 0.23, 9.9, 10.3, 10.6], "bonds_at_the_saddle": "Al–Cl 2.97 Å", "log10_prefactor": 12.4}, {"step": "AlCl3* → AlCl3(g)", "rev-vdW-DF2": [2.21, 2.21, -6.4, -2.5, 0.3], "r²SCAN+rVV10": [2.31, 2.31, -7.4, -3.3, -0.4], "optB88-vdW": [2.2, 2.2, -6.2, -2.3, 0.4], "RPBE": [1.38, 1.38, 2.5, 4.9, 6.5], "log10_prefactor": 17.0}, {"step": "2 H* → H2*", "times": "5/2", "note": "Its top is the highest of several saddles.", "rev-vdW-DF2": [0.5, 1.0, 2.9, 4.7, 6.0], "r²SCAN+rVV10": [0.6, 1.1, 1.8, 3.8, 5.2], "optB88-vdW": [0.48, 1.07, 2.1, 4.1, 5.5], "RPBE": [0.38, 1.03, 2.6, 4.5, 5.8], "bonds_at_the_saddle": "H–H 1.08 Å", "log10_prefactor": 13.5}, {"step": "H2* → H2(g)", "times": "5/2", "rev-vdW-DF2": [0.06, 0.06, 11.4, 11.4, 11.3], "r²SCAN+rVV10": [0.05, 0.05, 11.5, 11.4, 11.4], "optB88-vdW": [0.07, 0.07, 11.3, 11.3, 11.2], "RPBE": [-0.01, 0.0, 12.1, 11.9, 11.8], "log10_prefactor": 11.9}, {"step": "Zr* → Zr(s)", "reaction_energy_eV": {"rev-vdW-DF2": -0.55, "r²SCAN+rVV10": -0.43, "optB88-vdW": -0.56, "RPBE": -0.34}}, {"step": "1/3 Zr(s) + Al* → 1/3 ZrAl3(s)", "times": "3", "reaction_energy_eV": {"rev-vdW-DF2": -0.68, "r²SCAN+rVV10": -0.76, "optB88-vdW": -0.66, "RPBE": -0.64}}]}, {"dose": "Al(CH3CH(CH2)CH3)3", "sum": "4 Al(CH3CH(CH2)CH3)3(g) + 5/3 CCC* → 4 Al* + 8/3 CH3CH(CH3)CH3(g) + 28/3 CH3C(CH2)CH3(g) + 5/3 CH3CCH(g)", "steps": [{"step": "Al(CH3CH(CH2)CH3)3(g) → Al(CH3CH(CH2)CH3)* + 2 CH3CH(CH2)CH3*", "times": "4", "note": "No minimum was found for Al(CH3CH(CH2)CH3)3*, whose pieces stand for it.", "rev-vdW-DF2": [-1.81, 0.0, 4.8, 4.7, 4.7], "r²SCAN+rVV10": [-1.8, 0.0, 4.8, 4.7, 4.7], "optB88-vdW": [-1.82, 0.0, 4.8, 4.7, 4.7], "RPBE": [-0.52, 0.0, 4.8, 4.7, 4.2]}, {"step": "Al(CH3CH(CH2)CH3)* → Al* + CH3CH(CH2)CH3*", "times": "4", "rev-vdW-DF2": [0.05, 0.84, 3.9, 5.4, 6.5], "r²SCAN+rVV10": [0.07, 0.84, 3.9, 5.4, 6.5], "optB88-vdW": [0.05, 0.87, 3.5, 5.1, 6.2], "RPBE": [0.09, 0.85, 3.8, 5.3, 6.4], "bonds_at_the_saddle": "Al–C 2.17 Å", "log10_prefactor": 12.8}, {"step": "CH3CH(CH2)CH3* → CH3C(CH2)CH3* + H*", "times": "28/3", "rev-vdW-DF2": [0.12, 0.92, 4.3, 5.8, 6.8], "r²SCAN+rVV10": [0.18, 0.95, 4.0, 5.5, 6.6], "optB88-vdW": [0.1, 0.98, 3.6, 5.2, 6.3], "RPBE": [0.35, 1.18, 1.6, 3.5, 4.9], "bonds_at_the_saddle": "C–H 1.64 Å", "log10_prefactor": 13.8}, {"step": "CH3CH(CH2)CH3* + H* → CH3CH(CH3)CH3*", "times": "8/3", "rev-vdW-DF2": [-0.19, 1.22, -0.1, 2.2, 3.9], "r²SCAN+rVV10": [-0.19, 1.24, -0.3, 2.0, 3.7], "optB88-vdW": [-0.19, 1.27, -0.7, 1.7, 3.4], "RPBE": [-0.38, 1.18, 0.4, 2.6, 4.2], "bonds_at_the_saddle": "C–H 1.61 Å", "log10_prefactor": 12.9}, {"step": "CH3CH(CH3)CH3* → CH3CH(CH3)CH3(g)", "times": "8/3", "rev-vdW-DF2": [0.36, 0.36, 11.7, 12.2, 12.5], "r²SCAN+rVV10": [0.34, 0.34, 11.9, 12.3, 12.6], "optB88-vdW": [0.43, 0.43, 10.9, 11.5, 11.9], "RPBE": [-0.14, 0.0, 13.0, 13.1, 13.1], "log10_prefactor": 15.3}, {"step": "CH3C(CH2)CH3* → CH3C(CH2)CH3(g)", "times": "28/3", "rev-vdW-DF2": [0.89, 0.89, 8.5, 10.0, 11.1], "r²SCAN+rVV10": [0.87, 0.87, 8.6, 10.1, 11.2], "optB88-vdW": [0.96, 0.96, 7.7, 9.4, 10.6], "RPBE": [0.07, 0.07, 13.0, 13.1, 13.1], "log10_prefactor": 17.8}, {"step": "CCC* + H* → CHCC*", "times": "5/3", "rev-vdW-DF2": [0.24, 1.32, -0.6, 1.9, 3.6], "r²SCAN+rVV10": [0.3, 1.43, -1.7, 0.9, 2.8], "optB88-vdW": [0.27, 1.35, -0.9, 1.6, 3.4], "RPBE": [0.13, 1.33, -0.7, 1.8, 3.5], "bonds_at_the_saddle": "C–H 1.70 Å", "log10_prefactor": 13.5}, {"step": "CHCC* + H* → CH2CC*", "times": "5/3", "rev-vdW-DF2": [-0.05, 1.24, 0.5, 2.8, 4.4], "r²SCAN+rVV10": [-0.01, 1.29, -0.1, 2.3, 3.9], "optB88-vdW": [-0.01, 1.3, -0.2, 2.2, 3.8], "RPBE": [-0.11, 1.21, 0.7, 3.0, 4.5], "bonds_at_the_saddle": "C–H 1.65 Å", "log10_prefactor": 13.6}, {"step": "CH2CC* + H* → CH3CC*", "times": "5/3", "rev-vdW-DF2": [-0.1, 0.99, 2.3, 4.1, 5.4], "r²SCAN+rVV10": [-0.08, 1.05, 1.6, 3.6, 5.0], "optB88-vdW": [-0.12, 1.03, 1.8, 3.8, 5.1], "RPBE": [-0.12, 1.01, 2.1, 4.0, 5.3], "bonds_at_the_saddle": "C–H 1.64 Å", "log10_prefactor": 12.9}, {"step": "CH3CC* + H* → CH3CCH*", "times": "5/3", "rev-vdW-DF2": [-0.77, 0.96, 3.0, 4.8, 6.0], "r²SCAN+rVV10": [-0.97, 0.97, 2.9, 4.7, 6.0], "optB88-vdW": [-0.72, 1.0, 2.7, 4.5, 5.8], "RPBE": [-0.81, 0.92, 3.5, 5.2, 6.4], "bonds_at_the_saddle": "C–H 1.58 Å", "log10_prefactor": 13.2}, {"step": "CH3CCH* → CH3CCH(g)", "times": "5/3", "rev-vdW-DF2": [2.37, 2.37, -7.3, -3.0, 0.0], "r²SCAN+rVV10": [2.59, 2.59, -9.7, -5.0, -1.7], "optB88-vdW": [2.33, 2.33, -6.9, -2.7, 0.3], "RPBE": [1.5, 1.5, 2.0, 4.6, 6.5], "log10_prefactor": 17.8}]}]}, "competing_reactions": {"fastest_steps_of_each_reactant_and_ligand": {"ZrCpCl3*": [{"step": "ZrCpCl3* → ZrCpCl2* + Cl*", "values": "as above"}, {"step": "Al(CH3CH(CH2)CH3)2* + ZrCpCl3* → Al(CH3CH(CH2)CH3)2Cl* + ZrCpCl2*", "note": "Its top isn't a converged saddle, but is held where a learned potential's was.", "rev-vdW-DF2": [-0.38, 0.31, 9.4, 10.0, 10.3], "r²SCAN+rVV10": [-0.43, 0.33, 9.1, 9.7, 10.1], "optB88-vdW": [-0.37, 0.31, 9.4, 9.9, 10.3], "RPBE": [-0.42, 0.42, 8.2, 8.9, 9.5], "log10_prefactor": 12.6}, {"step": "ZrCpCl3* + Al* → ZrCpCl2* + AlCl*", "rev-vdW-DF2": [-0.16, 0.58, 6.7, 7.7, 8.5], "r²SCAN+rVV10": [-0.23, 0.67, 5.7, 7.0, 7.8], "optB88-vdW": [-0.14, 0.58, 6.7, 7.7, 8.5], "RPBE": [-0.41, 0.59, 6.6, 7.7, 8.5], "bonds_at_the_saddle": "Zr–Cl 3.39 Å, Cl–Al 2.74 Å", "log10_prefactor": 12.9}, {"step": "ZrCpCl3* → ZrCpCl3(g)", "rev-vdW-DF2": [1.64, 1.64, 1.7, 4.6, 6.6], "r²SCAN+rVV10": [1.73, 1.73, 0.8, 3.8, 5.9], "optB88-vdW": [1.66, 1.66, 1.5, 4.4, 6.4], "RPBE": [0.15, 0.15, 13.0, 13.1, 13.1], "log10_prefactor": 19.0}], "(Cp)*": [{"step": "(Cp)* → cyclo[CCHCHCHCH]* + H*", "rev-vdW-DF2": [0.28, 1.22, 1.5, 3.5, 4.9], "r²SCAN+rVV10": [0.3, 1.29, 0.8, 2.9, 4.4], "optB88-vdW": [0.25, 1.32, 0.5, 2.7, 4.2], "RPBE": [0.3, 1.41, -0.5, 1.8, 3.4], "bonds_at_the_saddle": "C–H 1.67 Å", "log10_prefactor": 14.2}], "CH3CH(CH2)CH3*": [{"step": "CH3CH(CH2)CH3* → CH3C(CH2)CH3* + H*", "values": "as above"}]}, "the_precursor_alone": {"about": "One dose and purge of the precursor on the clean face at 400 °C, in rev-vdW-DF2's simulation.", "gases_given_off_less_taken_up_per_nm2": {"ZrCpCl3(g)": -3.0, "H2(g)": 2.9, "ZrCl4(g)": 2.1, "AlCp(g)": 0.24, "AlCl(g)": 0.22, "C2H2(g)": 0.17, "AlCl3(g)": 0.08}, "left_on_each_nm2": {"CCHCHCC*": 0.76, "cyclo[CCCHCHCH]*": 0.72, "C*": 0.71, "Zr(cyclo[CCHCHCHCH])*": 0.54, "C2*": 0.4, "Zr(Cp)*": 0.3}, "one_of_its_routes": "ZrCpCl3(g) → 1/4 Zr(Cp)* + 3/4 ZrCl4(g) + 3/4 cyclo[CCCHCHCH]* + 3/4 H2(g)", "steps": [{"step": "ZrCpCl3(g) → ZrCpCl3*", "values": "as above"}, {"step": "ZrCpCl3* → ZrCpCl2* + Cl*", "times": "1/4", "values": "as above"}, {"step": "ZrCpCl3* → Zr(cyclo[CCHCHCHCH])Cl3* + H*", "times": "3/4", "note": "In DFT further bonds parted beyond its top.", "rev-vdW-DF2": [-0.26, 0.88, 4.7, 6.0, 7.0], "r²SCAN+rVV10": [-0.29, 0.9, 4.4, 5.8, 6.8], "optB88-vdW": [-0.23, 0.94, 4.1, 5.5, 6.6], "RPBE": [-0.05, 1.04, 3.0, 4.6, 5.8], "bonds_at_the_saddle": "C–H 1.49 Å", "log10_prefactor": 13.8}, {"step": "Zr(cyclo[CCHCHCHCH])Cl3* → ZrCl3* + cyclo[CCHCHCHCH]*", "times": "3/4", "rev-vdW-DF2": [1.02, 1.48, -1.0, 1.7, 3.6], "r²SCAN+rVV10": [1.18, 1.65, -2.8, 0.3, 2.4], "optB88-vdW": [0.98, 1.39, 0.0, 2.6, 4.4], "RPBE": [0.67, 1.13, 2.7, 4.8, 6.3], "bonds_at_the_saddle": "Zr–C 4.09 Å", "log10_prefactor": 14.7}, {"step": "ZrCpCl2* → ZrCpCl* + Cl*", "times": "1/4", "values": "as above"}, {"step": "ZrCpCl* → Zr(Cp)* + Cl*", "times": "1/4", "values": "as above"}, {"step": "cyclo[CCHCHCHCH]* → cyclo[CCCHCHCH]* + H*", "times": "3/4", "values": "as above"}, {"step": "ZrCl3* + Cl* → ZrCl4*", "times": "3/4", "rev-vdW-DF2": [-0.47, 0.5, 7.4, 8.4, 9.0], "r²SCAN+rVV10": [-0.55, 0.57, 6.6, 7.7, 8.5], "optB88-vdW": [-0.49, 0.46, 7.9, 8.7, 9.3], "RPBE": [-0.35, 0.46, 7.9, 8.7, 9.3], "bonds_at_the_saddle": "Zr–Cl 5.70 Å", "log10_prefactor": 12.8}, {"step": "ZrCl4* → ZrCl4(g)", "times": "3/4", "rev-vdW-DF2": [2.44, 2.44, -7.7, -3.3, -0.3], "r²SCAN+rVV10": [2.6, 2.6, -9.4, -4.8, -1.6], "optB88-vdW": [2.44, 2.44, -7.7, -3.3, -0.3], "RPBE": [1.11, 1.11, 6.5, 8.4, 9.7], "log10_prefactor": 18.1}, {"step": "2 H* → H2*", "times": "3/4", "values": "as above"}, {"step": "H2* → H2(g)", "times": "3/4", "values": "as above"}]}, "by_thermodynamics": {"about": "Each reactant's most favourable overall reaction by itself or with the film, whatever its rate, among the calculated solids and this network's gases, by rev-vdW-DF2's free energy at 300 °C.", "ZrCpCl3": {"reaction": "19/13 ZrAl3(s) + ZrCpCl3(g) → 11/13 Al4C3(s) + AlCl3(s) + 32/13 ZrC(s) + 5/2 H2(g)", "electronic energy, and free energy at 200, 300 and 400 °C with each gas at 1 bar, in eV": {"rev-vdW-DF2": [-2.57, -3.41, -3.46, -3.52], "r²SCAN+rVV10": [-2.83, -3.67, -3.71, -3.77], "optB88-vdW": [-3.34, -4.19, -4.23, -4.29], "RPBE": [0.41, -0.43, -0.48, -0.54]}, "agreement": "The functionals agree on the sign at 300 °C, where they differ by up to 3.75 eV, or 126% of its mean size."}, "Al(CH3CH(CH2)CH3)3": {"reaction": "45/13 ZrAl3(s) + Al(CH3CH(CH2)CH3)3(g) → 37/13 Al4C3(s) + 45/13 ZrC(s) + 27/2 H2(g)", "electronic energy, and free energy at 200, 300 and 400 °C with each gas at 1 bar, in eV": {"rev-vdW-DF2": [0.77, -8.76, -10.1, -11.49], "r²SCAN+rVV10": [0.85, -8.68, -10.02, -11.41], "optB88-vdW": [-0.81, -10.34, -11.68, -13.07], "RPBE": [4.98, -4.55, -5.89, -7.28]}, "agreement": "The functionals agree on the sign at 300 °C, where they differ by up to 5.79 eV, or 61% of its mean size."}}, "decomposition_in_the_gas": {"method": "Single points in Gaussian bases in our DFT code, on PBE0-D3(BJ) structures, for the single steps that a search with the learned potential OrbMol-v2 found likeliest. Saddles have transition-state theory's rates, and bonds that break without one a ceiling, from rejoining at every collision. The rates are for 10 Pa of the vapour in 100 Pa of N2, and are forward ones alone, so less is lost where the products rejoin. Surfaces, chains and routes of several steps aren't counted, and can be far faster. Against 5 measured rates of silanes' and aluminium alkyls' eliminations at high pressure, the rates were off by a mean factor of 18.1 in ωB97M-V, 19.8 in PBE0-D3(BJ) and 86.0 in r²SCAN-D4. As free-energy barriers, in ωB97M-V, 8 differences between them of over 0.2 eV (0.68 on average) were 29% off, and 100% had the right sign. So ωB97M-V missed our pass mark (tenfold, with differences under 50% off and 85% right in sign). No transition metal's rate was checked, nor the slowing at low pressure. These rates aren't in the simulation.", "ZrCpCl3": {"fastest_at_400_°C": "ZrCpCl3 → ZrCl3 + Cp", "log10 of a ceiling on the calculated channels' forward rate per second at 200, 300 and 400 °C": {"ωB97M-V": [-26.3, -18.4, -12.9], "PBE0-D3(BJ)": [-25.7, -17.9, -12.4], "r²SCAN-D4": [-24.3, -16.7, -11.4], "ωB97M(2)": [-27.6, -19.5, -13.8], "CCSD(T)": [-27.1, -19.1, -13.4]}}, "Al(CH3CH(CH2)CH3)3": {"fastest_at_400_°C": "Al(CH3CH(CH2)CH3)3 → AlH(CH3CH(CH2)CH3)2 + CH3C(CH2)CH3", "doubts": ["Some of these results are doubtful; see the notes after them."], "log10 of the calculated channels' forward rate per second at 200, 300 and 400 °C": {"ωB97M-V": [1.4, 3.6, 5.1], "PBE0-D3(BJ)": [2.2, 4.3, 5.7], "r²SCAN-D4": [3.6, 5.4, 6.4], "ωB97M(2)": [1.1, 3.3, 4.9], "CCSD(T)": [1.1, 3.3, 4.9]}, "notes_on_the_results": {"doubts": ["This molecule is one of the check's. At 140 °C and high pressure, ωB97M-V's rate for single molecules is 280 times too fast."]}}}}, "simulated_growth": {"about": "Simulated every 25 °C. Growth is the metal's atoms a nm² in the last cycle, and counts from 0.15. It's unlimited, as in chemical vapour deposition, if it's over 30 or if a dose of the precursor by itself still deposits over a quarter as much after 200 to 1,900 s of it, on the shared steps, which lack any traps or routes that this cycle's add. That deposit may then still be changing, by tenfold or more. What one reactant deposits otherwise is named at about that share, and etching is a net loss of the metal. Such rates assume an endless supply of gas. Self-limited growth needn't be saturated, since the cycle may clear the residues that stop a reactant by itself. A window is where growth is self-limited, the metal's share of the deposit is within 9 at.% of the film's, the precursor doesn't go on depositing with its residues, and no foreign solid is named. One is named only if it's favoured at the end of every dose (in unlimited growth, of the precursor's), among the elements and the incomplete set of compounds, nearly all binary, that were calculated. The face also has to hold over one atom a nm² of each of its foreign elements, even if only in whole ligands, so a solid may be favoured within a window too. Of several, the one that gains most for each of its atoms is named, though another may be more stable. Where the cycles swing, and no solid passes that test in all of them, one that passes it in over half of them is named. All four functionals put every checked deposition from a halide, a carbonyl or RuO4 too far uphill, by about half of its enthalpy's mean size, so a lack of growth, or etching, may be false even where they agree.", "doubt": "The precursor's carbon has no sink in the model's main runs, so any that stays shuts the face, and limits the growth by assumption. A lack of deposition by the precursor alone, or a window's upper end, is therefore no sign that it's stable. In the other limit, if its carbon can also become graphite with no barrier, which may be too easy, the precursor alone first goes on depositing at 450 °C in rev-vdW-DF2. Only bare C atoms and chains become graphite, so any other fragments can jam the face, and delay that by over 100 K. In r²SCAN+rVV10 the equations couldn't be integrated at some temperatures up to 400 °C, which count as giving no growth.", "rev-vdW-DF2": {"outcomes": {"50 to 125 °C": "no growth of ZrAl3; the co-reactant by itself, from the clean face, goes on depositing its own metal", "150 to 175 °C": "no growth of ZrAl3, with solid Al4C3 favoured; the co-reactant by itself, from the clean face, goes on depositing its own metal", "200 °C": "no growth of ZrAl3, with solid C favoured; the co-reactant by itself, from the clean face, goes on depositing its own metal", "225 °C": "the cycles deposit an excess of the co-reactant's metal, with solid C favoured; the co-reactant by itself, from the clean face, goes on depositing its own metal", "250 to 275 °C": "the cycles deposit an excess of the co-reactant's metal, with solid Al4C3 favoured; the co-reactant by itself, from the clean face, goes on depositing its own metal", "300 to 450 °C": "the cycles deposit an excess of the co-reactant's metal, with solid C favoured; the co-reactant by itself, from the clean face, goes on depositing its own metal", "475 to 550 °C": "the cycles deposit an excess of the co-reactant's metal, off the film's composition, with solid Al4C3 favoured; the co-reactant by itself, from the clean face, goes on depositing its own metal", "575 to 650 °C": "the cycles deposit an excess of the co-reactant's metal, off the film's composition; a dose converts or removes nearly all of the main solid within reach, so the amounts may depend on that assumed depth; the co-reactant by itself, from the clean face, goes on depositing its own metal"}, "°C": [100, 150, 200, 250, 300, 350, 400], "Zr in a cycle": [0, 0, 0, 0, 0, 0, 0], "Al in a cycle": [0, 0.046, 0.72, 10000, 33, 99, 240], "Zr from the precursor alone, with no sink for its carbon": [0, 0, 0, 0, 0, 0, 0], "Zr from the precursor alone, if its residues can form solids, and its carbon graphite, with no barrier": [0, 0, 0, 0, 0, 0.0063, 0.038], "atoms from Al(CH3CH(CH2)CH3)3 alone, in one dose after a long exposure of the clean face": [280, 6300, 72000, 530000, 2800000, 7500000, 7200000], "still_changing_in_the_last_cycle": "200 to 425 °C", "where_the_layer_swings_from_cycle_to_cycle_so_that_the_last_ones'_mean_is_given": "475 °C", "C left in broken ligands by its first dose": [0.019, 0.49, 2.1, 5.7, 9.6, 11, 12], "at_200_°C_where_the_cycles_give_no_growth": {"left_on_each_nm2": {"Al*": 9.9, "Zr(Cp)*": 3.1, "Al(CH3CH(CH2)CH3)*": 2.9}}}, "r²SCAN+rVV10": {"outcomes": {"50 °C": "the equations couldn't be integrated", "75 to 150 °C": "no growth of ZrAl3; the co-reactant by itself, from the clean face, goes on depositing its own metal", "175 to 225 °C": "no growth of ZrAl3, with solid Al4C3 favoured; the co-reactant by itself, from the clean face, goes on depositing its own metal", "250 to 425 °C": "the cycles deposit an excess of the co-reactant's metal, with solid Al4C3 favoured; the co-reactant by itself, from the clean face, goes on depositing its own metal", "450 to 625 °C": "the cycles deposit an excess of the co-reactant's metal, off the film's composition, with solid Al4C3 favoured; the co-reactant by itself, from the clean face, goes on depositing its own metal", "650 °C": "the cycles deposit an excess of the co-reactant's metal, off the film's composition; a dose converts or removes nearly all of the main solid within reach, so the amounts may depend on that assumed depth; the co-reactant by itself, from the clean face, goes on depositing its own metal"}, "°C": [100, 150, 200, 250, 300, 350, 400], "Zr in a cycle": [0, 0, 0, 0, 0, 0, 0.027], "Al in a cycle": [0, 0.011, 0.24, 2.7, 64000, 120000, 440000], "Zr from the precursor alone, with no sink for its carbon": [0, 0, 0, 0, 0, 0, 0], "Zr from the precursor alone, if its residues can form solids, and its carbon graphite, with no barrier": [0, 0, 0, 0, 0.014, 0, 0.0064], "atoms from Al(CH3CH(CH2)CH3)3 alone, in one dose after a long exposure of the clean face": [55, 1500, 21000, 180000, 1100000, 4700000, 7200000], "still_changing_in_the_last_cycle": "200 to 350 °C", "where_the_layer_swings_from_cycle_to_cycle_so_that_the_last_ones'_mean_is_given": "550 °C", "C left in broken ligands by its first dose": [0, 0.11, 0.99, 2.4, 4.3, 8.9, 11], "at_225_°C_where_the_cycles_give_no_growth": {"left_on_each_nm2": {"Al*": 5.6, "Zr(Cp)*": 3.5, "Al(CH3CH(CH2)CH3)*": 2.6, "Al(CH3CH(CH2)CH3)2*": 0.066}}}, "optB88-vdW": {"outcomes": {"50 °C": "no growth of ZrAl3, with solid ZrH2 favoured; the co-reactant by itself, from the clean face, goes on depositing its own metal", "75 to 100 °C": "no growth of ZrAl3; the co-reactant by itself, from the clean face, goes on depositing its own metal", "125 to 200 °C": "no growth of ZrAl3, with solid Al4C3 favoured; the co-reactant by itself, from the clean face, goes on depositing its own metal", "225 °C": "no growth of ZrAl3, with solid C favoured; the co-reactant by itself, from the clean face, goes on depositing its own metal", "250 to 300 °C": "the cycles deposit an excess of the co-reactant's metal, with solid C favoured; the co-reactant by itself, from the clean face, goes on depositing its own metal", "325 to 350 °C": "the cycles deposit an excess of the co-reactant's metal, with solid Al4C3 favoured; the co-reactant by itself, from the clean face, goes on depositing its own metal", "375 to 425 °C": "the cycles deposit an excess of the co-reactant's metal, with solid C favoured; the co-reactant by itself, from the clean face, goes on depositing its own metal", "450 °C": "the cycles deposit an excess of the co-reactant's metal, with solid Al4C3 favoured; the co-reactant by itself, from the clean face, goes on depositing its own metal", "475 to 550 °C": "the cycles deposit an excess of the co-reactant's metal, off the film's composition, with solid Al4C3 favoured; the co-reactant by itself, from the clean face, goes on depositing its own metal", "575 to 650 °C": "the cycles deposit an excess of the co-reactant's metal, off the film's composition; a dose converts or removes nearly all of the main solid within reach, so the amounts may depend on that assumed depth; the co-reactant by itself, from the clean face, goes on depositing its own metal"}, "°C": [100, 150, 200, 250, 300, 350, 400], "Zr in a cycle": [0, 0, 0, 0, 0, 0, 0.0053], "Al in a cycle": [0, 0.0079, 0.16, 1.7, 11, 50, 190], "Zr from the precursor alone, with no sink for its carbon": [0, 0, 0, 0, 0, 0, 0], "Zr from the precursor alone, if its residues can form solids, and its carbon graphite, with no barrier": [0, 0, 0, 0, 0, 0, 0.034], "atoms from Al(CH3CH(CH2)CH3)3 alone, in one dose after a long exposure of the clean face": [42, 1100, 15000, 120000, 720000, 3200000, 7200000], "still_changing_in_the_last_cycle": "350 and 425 °C", "C left in broken ligands by its first dose": [0.0056, 0.2, 1.1, 4.4, 8.4, 9.5, 9.3], "at_225_°C_where_the_cycles_give_no_growth": {"left_on_each_nm2": {"Al*": 13, "Zr(Cp)*": 3.0, "Al(CH3CH(CH2)CH3)*": 2.6}}}, "RPBE": {"outcomes": {"50 to 125 °C": "no growth of ZrAl3", "150 to 275 °C": "no growth of ZrAl3; the co-reactant by itself, from the clean face, goes on depositing its own metal", "300 °C": "no growth of ZrAl3, with solid Al4C3 favoured; the co-reactant by itself, from the clean face, goes on depositing its own metal", "325 to 425 °C": "no growth of ZrAl3, with solid C favoured; the co-reactant by itself, from the clean face, goes on depositing its own metal", "450 °C": "the cycles deposit an excess of the co-reactant's metal, with solid C favoured; the co-reactant by itself, from the clean face, goes on depositing its own metal", "475 to 500 °C": "the cycles deposit an excess of the co-reactant's metal, with solid Al4C3 favoured; the co-reactant by itself, from the clean face, goes on depositing its own metal", "525 to 650 °C": "the cycles deposit an excess of the co-reactant's metal, off the film's composition; the co-reactant by itself, from the clean face, goes on depositing its own metal"}, "°C": [100, 150, 200, 250, 300, 350, 400], "Zr in a cycle": [0, 0, 0, 0, 0, 0, 0], "Al in a cycle": [0, 0, 0.067, 0.54, 0.21, 0.2, 0.27], "Zr from the precursor alone, with no sink for its carbon": [0, 0, 0, 0, 0, 0, 0.0052], "Zr from the precursor alone, if its residues can form solids, and its carbon graphite, with no barrier": [0, 0, 0, 0, 0, 0, 0.0059], "atoms from Al(CH3CH(CH2)CH3)3 alone, in one dose after a long exposure of the clean face": [0, 0.21, 2.8, 23, 140, 600, 2200], "still_changing_in_the_last_cycle": "200 to 450 °C", "C left in broken ligands by its first dose": [0, 0, 0, 0, 0, 0.028, 0.19], "at_400_°C_where_the_cycles_give_no_growth": {"left_on_each_nm2": {"Al*": 12, "Zr(Cp)*": 1.9, "Zr(cyclo[CCHCHCHCH])*": 0.19, "CCC*": 0.052}, "most_limiting_step": "Zr(cyclo[CCHCHCHCH])* → Zr* + cyclo[CCHCHCHCH]*, in the dose and purge of Al(CH3CH(CH2)CH3)3. Its barrier on the bare face is 2.30 eV. Made ten times faster both ways, it raises the growth a few cycles later from 0.0007 to 0.0058, the most of 1 tried that pile up no residue. Over the last 20 of 200 more cycles the mean growth is 0.0043 with that haste, and 0.00083 without. It makes a bare adatom, which real growth may not need."}}, "rev-vdW-DF2, if every adsorbate crowds every other": {"50 °C": "no growth of ZrAl3, with solid ZrH2 favoured; the co-reactant by itself, from the clean face, goes on depositing its own metal", "75 to 125 °C": "no growth of ZrAl3; the co-reactant by itself, from the clean face, goes on depositing its own metal", "150 to 175 °C": "no growth of ZrAl3, with solid Al4C3 favoured; the co-reactant by itself, from the clean face, goes on depositing its own metal", "200 to 250 °C": "the cycles deposit an excess of the co-reactant's metal, with solid Al4C3 favoured; the co-reactant by itself, from the clean face, goes on depositing its own metal", "275 to 425 °C": "no growth of ZrAl3, with solid C favoured; the co-reactant by itself, from the clean face, goes on depositing its own metal", "450 to 475 °C": "no growth of ZrAl3, with solid ZrC favoured; the co-reactant by itself, from the clean face, goes on depositing its own metal", "500 to 550 °C": "no growth of ZrAl3, with solid ZrC favoured; the co-reactant by itself, from the clean face, goes on depositing its own metal; the precursor by itself deposits more if its residues can form ZrC", "575 °C": "no growth of ZrAl3, with solid C favoured; the co-reactant by itself, from the clean face, goes on depositing its own metal; the precursor by itself deposits more if its residues can form ZrC", "600 to 650 °C": "no growth of ZrAl3, with solid ZrC favoured; the co-reactant by itself, from the clean face, goes on depositing its own metal; the precursor by itself deposits more if its residues can form ZrC"}, "rev-vdW-DF2, if a metal atom can join or leave the film with one halogen, as at a kink": {"50 to 125 °C": "no growth of ZrAl3; the co-reactant by itself, from the clean face, goes on depositing its own metal", "150 to 175 °C": "no growth of ZrAl3, with solid Al4C3 favoured; the co-reactant by itself, from the clean face, goes on depositing its own metal", "200 °C": "no growth of ZrAl3, with solid C favoured; the co-reactant by itself, from the clean face, goes on depositing its own metal", "225 °C": "the cycles deposit an excess of the co-reactant's metal, with solid C favoured; the co-reactant by itself, from the clean face, goes on depositing its own metal", "250 to 275 °C": "the cycles deposit an excess of the co-reactant's metal, with solid Al4C3 favoured; the co-reactant by itself, from the clean face, goes on depositing its own metal", "300 to 450 °C": "the cycles deposit an excess of the co-reactant's metal, with solid C favoured; the co-reactant by itself, from the clean face, goes on depositing its own metal", "475 to 550 °C": "the cycles deposit an excess of the co-reactant's metal, off the film's composition, with solid Al4C3 favoured; the co-reactant by itself, from the clean face, goes on depositing its own metal", "575 to 650 °C": "the cycles deposit an excess of the co-reactant's metal, off the film's composition; a dose converts or removes nearly all of the main solid within reach, so the amounts may depend on that assumed depth; the co-reactant by itself, from the clean face, goes on depositing its own metal"}}, "one_simulated_cycle": {"about": "Cycle 100 of rev-vdW-DF2's simulation at 400 °C, on each nm². Only the largest amounts are given.", "doses": [{"dose": "ZrCpCl3", "gases_given_off_less_taken_up": {"H2(g)": 0.17, "AlCl(g)": 0.01}, "left_after_its_purge": {"Al*": 10, "Zr(cyclo[CCHCHCHCH])*": 2.1, "Zr(Cp)*": 0.8, "CCC*": 0.67}, "change_in_solids": {"Al(s)": 0.041}}, {"dose": "Al(CH3CH(CH2)CH3)3", "gases_given_off_less_taken_up": {"CH3C(CH2)CH3(g)": 730, "H2(g)": 360, "Al(CH3CH(CH2)CH3)3(g)": -240, "CH3CH(CH3)CH3(g)": 0.037}, "left_after_its_purge": {"Al*": 10, "Zr(cyclo[CCHCHCHCH])*": 1.8, "Zr(Cp)*": 1.1, "CCC*": 0.67}, "change_in_solids": {"Al(s)": 240}}], "atoms_still_piling_up_in_each_cycle": {"C": 0.01}}, "simulated_window_up_to_400_°C": {"rev-vdW-DF2": "none", "r²SCAN+rVV10": "none", "optB88-vdW": "none", "RPBE": "none", "agreement": "No functional has one.", "rev-vdW-DF2, if every adsorbate crowds every other": "none", "rev-vdW-DF2, if a metal atom can join or leave the film with one halogen, as at a kink": "none"}}